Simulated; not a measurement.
{"material": "amorphous Ge₃₂Sb₂₉Te₂₉Se₁₀", "nominal_atomic_percent": {"Ge": 32.0, "Sb": 29.0, "Se": 10.0, "Te": 29.0}, "how_its_cells_were_made": "A learned potential (a NEP) cooled 6 melts of about 100 atoms (starting temperature 1200 K) at 0.7 K/ps, under 0.3 GPa, and another, PET-MAD, annealed them. VASP, in r²SCAN+rVV10 without spin, then relaxed each glass's atoms and volume at 0 K. The melts were cooled under a load, which was chosen to bring six trial glasses near their measured densities. So fast a quench leaves more disorder than a real glass has, and the composition may really crystallise or unmix.", "cell": "Number 4 of 6. One cell's values scatter about the glass's.", "atoms_in_the_cell": {"Ge": 33, "Sb": 30, "Se": 10, "Te": 30}, "structure": {"method": "A learned potential's quench, last relaxed in r²SCAN+rVV10 by our DFT code.", "cubic_cell_side_angstrom": 14.68, "positions_angstrom": {"Ge": [[8.7, 2.12, 0.88], [8.19, 3.35, 3.0], [7.3, 3.59, 7.05], [2.79, 5.27, 1.49], [7.02, 1.79, 13.75], [1.76, 8.15, 7.04], [2.06, 12.43, 1.96], [6.85, 12.66, 7.3], [1.84, 6.67, 14.33], [3.26, 6.43, 3.62], [10.29, 4.45, 3.66], [0.44, 9.67, 3.59], [8.53, 9.37, 7.21], [13.35, 3.51, 8.12], [14.17, 14.65, 3.71], [1.87, 4.29, 6.7], [1.73, 13.08, 6.22], [12.58, 3.18, 1.02], [1.95, 0.83, 7.11], [9.77, 12.47, 0.36], [7.76, 11.4, 13.93], [8.6, 7.36, 5.6], [11.16, 1.07, 9.21], [13.44, 14.65, 8.59], [5.28, 5.36, 4.48], [10.1, 0.12, 1.35], [8.47, 12.7, 3.6], [3.71, 2.67, 7.13], [1.51, 6.38, 5.33], [6.72, 5.92, 6.41], [9.6, 4.11, 7.72], [10.23, 5.56, 5.85], [4.29, 9.85, 14.21]], "Sb": [[10.95, 9.99, 11.17], [8.31, 1.86, 11.37], [10.06, 12.34, 9.5], [10.56, 6.46, 1.92], [12.58, 8.96, 7.67], [4.39, 3.17, 1.03], [14.18, 5.49, 14.0], [13.3, 7.28, 11.91], [5.51, 3.32, 9.0], [10.58, 5.35, 9.94], [5.28, 14.51, 14.32], [2.48, 8.63, 10.78], [3.32, 6.21, 12.15], [8.17, 7.72, 2.97], [4.34, 9.05, 6.6], [1.85, 1.84, 0.33], [12.65, 6.09, 6.77], [12.77, 14.2, 12.42], [6.65, 5.37, 2.23], [0.31, 7.38, 9.37], [12.54, 8.16, 3.35], [6.15, 0.64, 9.84], [7.34, 8.0, 10.81], [4.03, 10.92, 8.76], [0.27, 9.69, 12.31], [13.87, 5.72, 4.22], [2.44, 13.57, 10.93], [7.19, 1.74, 4.94], [1.32, 9.24, 0.29], [6.4, 12.85, 12.17]], "Se": [[9.76, 8.19, 9.28], [5.68, 3.8, 13.55], [4.26, 11.32, 12.21], [11.12, 2.34, 7.07], [11.96, 2.75, 3.44], [6.23, 10.57, 0.86], [4.54, 13.19, 7.37], [0.39, 2.44, 6.04], [0.02, 9.7, 6.11], [0.96, 0.86, 9.42]], "Te": [[1.19, 4.7, 9.25], [3.99, 1.21, 11.8], [14.07, 12.02, 2.64], [9.99, 10.9, 2.43], [5.51, 7.58, 13.33], [13.15, 8.4, 0.59], [11.93, 11.72, 13.66], [12.22, 3.07, 10.74], [10.27, 3.76, 14.33], [2.23, 14.62, 3.53], [5.2, 6.94, 8.35], [7.33, 11.16, 9.46], [4.33, 8.69, 2.89], [10.22, 14.66, 4.0], [8.98, 9.15, 13.06], [12.62, 0.47, 0.66], [8.08, 5.31, 11.34], [8.47, 14.63, 7.54], [7.1, 11.1, 5.19], [0.82, 13.47, 13.23], [4.51, 2.78, 4.58], [9.55, 14.11, 12.1], [13.1, 12.45, 10.05], [6.62, 14.14, 2.34], [0.95, 3.62, 2.35], [0.97, 3.31, 12.75], [13.7, 13.41, 6.21], [1.36, 11.52, 8.58], [2.99, 10.84, 4.12], [10.71, 10.91, 6.7]]}}, "density": {"method": "The volume that VASP's r²SCAN+rVV10 gave after the learned potential's quench.", "known_error": "It was about 4% under the measured density in 32 chalcogenide glasses and films.", "g_per_cm3": 5.6}, "thermal_conductivity": {"method": "Calculated by the harmonic theory of Allen and Feldman, in r²SCAN+rVV10 without spin, by our plane-wave PAW DFT code. That relaxed the cell's atoms again at its volume, to 0.003 eV/Å, and found its force constants by perturbation theory, at 300 eV and Γ. They were interpolated to 4×4×4 wavevectors. The long-ranged forces of the Born charges are left out in this cell, where the filled and empty levels at that k-point, which may be a defect's, lie within 0.5 eV, and the levels there are smeared by 0.05 eV. A mode's diffusivity sums its couplings to the others by the heat flux, and we gave that sum's delta function a Gaussian's standard deviation of 0.32 meV, which is four spacings of the lower half of the modes. The modes have Bose–Einstein statistics, and the structure is frozen at every temperature. Anharmonicity, the long free paths of sound waves, any electrons' heat and a film's interfaces are left out.", "known_error": "It usually reads low, and it failed its check on changes. For about 35 chalcogenide glasses and films at room temperature, it gave a median of about 0.75 of the measured value, and 0.6 to 1.15 for eight in ten. Most bulk selenides read about 0.7, as did Ge₂Sb₂Te₅, the best-measured film, while one laboratory's films and two Te-rich glasses mostly read high. It followed the changes among bulk Ge–Ga–Se glasses, but among like tellurides it did worse than assuming none. Other temperatures are unchecked, and many such glasses soften or crystallise below 600 K.", "at_300_k_w_per_m_k": 0.161, "along_x_y_and_z_at_300_k_w_per_m_k": [0.163, 0.164, 0.156], "by_temperature_w_per_m_k": {"100 K": 0.15, "150 K": 0.157, "200 K": 0.159, "250 K": 0.161, "300 K": 0.161, "400 K": 0.162, "500 K": 0.162, "600 K": 0.162}}, "run_times": ["r²SCAN+rVV10 relaxation, perturbation theory and Allen–Feldman sums in our DFT code (103 atoms): 2,664 s on 16 vCPUs (AMD EPYC)."]}